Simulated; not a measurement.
{"step": "AlH(CH3)2F* + TiF3* → Ti(CH3)F3* + AlH(CH3)F*", "face": "Al₃Ti(110)", "about": "Part of a network of reactions for the thermal atomic layer deposition of Al3Ti on itself. The slab was cut from the crystal at rev-vdW-DF2's lattice (a = 3.833, c = 8.610 Å), and is 8.1 Å thick, with its lowest 57% of atoms held and Al outermost. In rev-vdW-DF2 it had the lowest surface energy of 23 endings of 9 low-index faces that aren't polar, each in its smallest cell, at chemical potentials midway between those of the film's equilibria with its two neighbouring solids. In rev-vdW-DF2's tests of this slab with Cl, CO and an adatom, a finer k-mesh than the energies' moved an energy of adsorption by up to 0.03 eV (1.9%), a wider cell (where the site was the same) by 0.007 eV (0.5%), and more held layers by 0.07 eV (4.5%), where the percentages are of those energies' mean size.", "method": "Plane-wave PAW DFT in our DFT code. rev-vdW-DF2 made the structures and vibrations, from starts that learned potentials proposed, and r²SCAN+rVV10, optB88-vdW and RPBE are single points on those structures. optB88-vdW is close kin to rev-vdW-DF2, so their agreement shows little, and RPBE has no dispersion, so it binds large fragments too weakly. A star marks what is adsorbed. Each fragment is alone in its cell on a clean face, where a film that grows is crowded and rough. Energies are electronic, with no zero-point energy unless they say so. The slab is Al66Ti18, with its lowest 48 atoms held, in a cell of 1.40 nm² by 25 Å, with a dipole correction. Its k-mesh is 2×2 shifted for structures and 3×3 shifted for energies, which are extrapolated from a Gaussian smearing of 0.2 eV. Each energy had a search for lower electronic states. rev-vdW-DF2's also tested for a magnet, and the other methods have spin only where it found one. Wavenumbers are with the slab held still, so by the reduced mass the stretch of a bond to one of its atoms is too low, by up to about half where that atom is much the lighter. Reactants and products are each at their lowest found, and apart, from runs that aren't among those timed here. Atoms count as bonded within 1.22 times the sum of their covalent radii plus 0.1 Å, and hollows of different stacking aren't told apart.", "search": "The learned potential PET-MAD began 18 scans and 40 guesses with the bonds half made, and refined the lowest, which it also tried at 24 other places. Another learned potential climbed from 32 copies of the lowest tops. DFT tried 4 of the lowest paths, and a lower one may exist. Moves between sites and conformers are taken to be faster than the step. One calculator jumped between all these structures, which is the likely cause of any warning on its trajectory's energy.", "known_errors": ["Against 15 barriers of small molecules on Ru, Rh, Ir and NiAl, derived from measurements (three are those of functionals that match molecular beams, one of them RPBE), the mean absolute error was 0.41 eV (46% of the mean size) in rev-vdW-DF2, 0.50 (55%) in r²SCAN+rVV10, 0.35 (39%) in optB88-vdW and 0.16 (18%) in RPBE. On average rev-vdW-DF2 put the 7 from the gas 0.56 eV (77%) too low, the 5 splittings on the surface 0.29 eV (31%) too low and the 3 recombinations 0.28 eV (22%) too high. In rev-vdW-DF2, 29 differences between them of over 0.2 eV (0.87 on average) were 58% off, and 86% had the right sign. So rev-vdW-DF2 missed our pass mark (0.2 eV and 25%, with differences under 50% off and 85% right in sign). RPBE met it. Trends between faces are barely tested. No measured case had a halogen, a precursor or a large ligand, or was on Mo or a silicide.", "In all 26 whole reactions that were checked against tabulated enthalpies (of metal halides, carbonyls and RuO₄), all four methods put the way from the gaseous precursor to the film too far uphill, by a mean 1.6 to 1.9 eV a molecule (47% to 57% of the mean size). Their spread doesn't show this error, and how it's shared among the steps is unknown.", "A random 162 steps were searched again on PET-MAD alone, about three times as hard and from another seed. In rev-vdW-DF2 its top was over 0.1 eV lower (about 14% of a typical barrier) in 24, and that much higher in 11. Only 10 of the lower ones were converged saddles that lead to the products, and those were at most 0.5 eV lower.", "As a test of the program alone, VASP made r²SCAN+rVV10 single points on the same structures for 1099 steps of smaller fragments without spin. Its barriers differed from our DFT code's by a mean 0.004 eV (0.6% of their mean size), and by at most 0.03."], "outcome": "The top is a saddle that was converged on DFT's forces, with a negative curvature along its mode. DFT relaxations from its two sides gave the structures before and after it. Those could stop at 0.05 eV/Å, so either may be a shelf and no true minimum.", "top_above_the_reactants_eV": {"rev-vdW-DF2": 0.31, "r²SCAN+rVV10": 0.32, "optB88-vdW": 0.46, "RPBE": 0.76, "range": "0.45 eV, 97% of their mean size (0.15 eV without RPBE)"}, "reaction_energy_eV": {"rev-vdW-DF2": -0.68, "r²SCAN+rVV10": -0.71, "optB88-vdW": -0.54, "RPBE": -0.36, "range": "0.35 eV, 61% of their mean size (0.17 eV without RPBE)", "signs": "agree"}, "rates": {"about": "By transition-state theory, at kT/h over the highest in free energy of the top and the two sides, with no tunnelling, diffusion or count of equivalent paths. Where two fragments meet, a constant is per site, and is to be multiplied by both coverages. The adsorbate's atoms vibrate harmonically on a rigid slab, with imaginary modes and those under 50 cm⁻¹ raised to that, which understates the entropy of what is loosely bound.", "°C": [200, 300, 400], "forward": {"rev-vdW-DF2_zero_point_change_to_the_top_eV": -0.05, "rev-vdW-DF2_prefactor_over_the_top_at_300_°C_per_s": "1.4e+11", "log10_rate_constant_per_s": {"rev-vdW-DF2": [8.4, 8.9, 9.2], "r²SCAN+rVV10": [8.3, 8.8, 9.1], "optB88-vdW": [6.7, 7.5, 8.1], "RPBE": [3.5, 4.9, 5.8], "range": [4.9, 4.0, 3.4], "range_without_RPBE": [1.7, 1.4, 1.1]}}, "backward": {"rev-vdW-DF2_zero_point_change_to_the_top_eV": -0.04, "rev-vdW-DF2_prefactor_over_the_top_at_300_°C_per_s": "5.6e+12", "log10_rate_constant_per_s": {"rev-vdW-DF2": [2.7, 4.5, 5.7], "r²SCAN+rVV10": [2.1, 4.0, 5.3], "optB88-vdW": [2.4, 4.2, 5.5], "RPBE": [1.1, 3.2, 4.6], "range": [1.6, 1.3, 1.1], "range_without_RPBE": [0.6, 0.5, 0.4]}}}, "in_rev-vdW-DF2": {"apart": {"AlH(CH3)2F*": "F to 1 Al; H to 1 Al", "TiF3*": "Ti to 4 Al and 1 Ti; F to 1 Al (×3)", "AlH(CH3)F*": "Al to 4 Al and 1 Ti; F to 1 Al; H to 1 Al", "Ti(CH3)F3*": "Ti to 4 Al and 1 Ti; C to 1 Al; F to 1 Al (×3)"}, "along_the_path": {"before": {"eV_against_the_top_on_the_structures_mesh": -0.24, "parting_Al1–C2_Å": 1.97, "forming_C2–Ti12_Å": 4.38, "bonded": "Al to 1 Al; F to 1 Al (×4); H to 1 Ti; Ti to 4 Al and 1 Ti"}, "top": {"eV_against_the_top_on_the_structures_mesh": 0.0, "parting_Al1–C2_Å": 2.12, "forming_C2–Ti12_Å": 2.98, "bonded": "Al to 2 Al and 1 Ti; C to 1 Al; F to 1 Al (×4); H to 1 Al and 1 Ti; Ti to 4 Al and 1 Ti"}, "after": {"eV_against_the_top_on_the_structures_mesh": -0.83, "parting_Al1–C2_Å": 3.67, "forming_C2–Ti12_Å": 2.3, "bonded": "Al to 2 Al and 1 Ti; C to 1 Al; F to 1 Al (×4); H to 1 Ti; Ti to 4 Al and 1 Ti"}}, "at_the_top": {"bonds_to_the_slab_Å": {"Al1–Al(s)": [2.72, 2.73], "Al1–Ti(s)": [2.92], "C2–Al(s)": [2.45], "F10–Al(s)": [1.88], "H11–Ti(s)": [1.86], "H11–Al(s)": [1.95], "Ti12–Ti(s)": [2.6], "Ti12–Al(s)": [2.81, 2.86, 2.87, 3.01], "F13–Al(s)": [1.91], "F14–Al(s)": [1.88], "F15–Al(s)": [1.92]}, "own_bonds_Å": {"Al1–C2": 2.12, "Al1–C6": 1.96, "Al1–F10": 1.85, "Al1–H11": 1.89, "Ti12–F13": 1.99, "Ti12–F14": 1.97, "Ti12–F15": 1.98}, "bader_charge_e": -2.68, "bader_charges_e": {"Al1": 1.98, "C2": -0.79, "C6": -0.71, "F10": -0.97, "Ti12": 1.2, "F13": -0.85, "F14": -0.84, "F15": -0.85}, "work_function_eV": {"clean": 4.3, "with_it": 4.21}, "d_band_centre_of_the_bonded_atoms_when_clean_eV": 1.23, "largest_move_of_a_slab_atom_Å": 0.14, "wavenumbers_cm-1": "56i 69 90 94 109 113 131 143 154 165 185 193 197 219 248 268 276 316 329 339 385 408 417 441 460 471 479 617 634 652 670 749 1153 1186 1305 1386 1395 1399 1420 2822 2889 2917 2985 2991 3062", "structure_Å": "Al1 0.00 0.00 1.71; C2 -1.34 1.48 2.42; H3 -2.38 1.24 2.67; H4 -1.19 2.58 2.29; H5 -0.77 1.36 3.37; C6 0.19 -1.33 3.14; H7 1.04 -2.01 2.97; H8 -0.71 -1.95 3.24; H9 0.37 -0.84 4.12; F10 1.38 1.23 1.87; H11 -0.97 -1.02 0.44; Ti12 -2.90 3.78 1.35; F13 -4.14 2.30 1.83; F14 -4.14 5.24 1.81; F15 -1.47 5.05 1.85; Ti(s) -0.08 -0.61 -1.14; Al(s) 1.42 1.62 0.03; Al(s) -1.40 1.56 -0.03; Al(s) -1.40 -2.86 -0.04; Ti(s) -2.75 3.70 -1.24; Al(s) -4.16 1.56 0.07; Al(s) -1.32 5.81 0.09; Al(s) -4.19 5.90 0.04"}}, "doubts": ["Some of these results are doubtful; see the notes after them."], "notes_on_the_results": {"doubts": ["TiF3* has a moment in r²SCAN+rVV10 that differs from rev-vdW-DF2's by over 2 μB, so that energy may include the slab's own magnetism."]}, "run_times": ["a search for a fragment's poses with the learned potential PET-MAD (95 atoms): 751 s on 16 vCPUs (Intel Xeon).", "a search for a step's saddles with the learned potential PET-MAD (99 atoms): 1,378 s on 16 vCPUs (Intel Xeon).", "rev-vdW-DF2 search for a saddle and its ends in our DFT code, with the learned potential PET-MAD choosing the steps, 2 runs (99 atoms): 1,775 to 2,657 s each on 16 vCPUs (Intel Xeon).", "rev-vdW-DF2 relaxation of a slab in our DFT code (84 atoms): 22 s on 16 vCPUs (AMD EPYC).", "rev-vdW-DF2 single point on a slab in our DFT code, with a search for lower electronic states, 3 runs (84 to 99 atoms): 16 to 605 s each on 16 vCPUs (AMD EPYC, Intel Xeon).", "r²SCAN+rVV10 single point on a slab in our DFT code, with a search for lower electronic states, 2 runs (84 to 99 atoms): 87 to 171 s each on 16 vCPUs (AMD EPYC).", "optB88-vdW single point on a slab in our DFT code, with a search for lower electronic states, 2 runs (84 to 99 atoms): 23 to 40 s each on 16 vCPUs (AMD EPYC).", "RPBE single point on a slab in our DFT code, with a search for lower electronic states, 2 runs (84 to 99 atoms): 21 to 29 s each on 16 vCPUs (AMD EPYC).", "searches for saddles and their ends with a learned potential, and not DFT (99 atoms): 13 s on one shared H100.", "rev-vdW-DF2 force constants of an adsorbate by finite differences in our DFT code, 3 runs (99 atoms): 373 to 1,080 s each on 16 vCPUs (AMD EPYC, Intel Xeon)."]}